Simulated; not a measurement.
{"series": "Ions by the loss of X from Si(O2CH)X3, in the gas", "what_changes": "the ligand X", "about": "These values are gathered from the members' own records, and the series may have further members that aren't given here. A pair of members is compared in the methods that have both. The methods disagree on it if two put it in opposite orders, each by more than any stated margin, and it's otherwise too close to tell if one is within that margin. Signs are counted likewise. A percentage is null where the mean size is within the margin. Agreement between methods doesn't show that they're right.", "quantities": [{"quantity": "the threshold at 0 K of dissociative attachment, with the electron on what is lost, in eV", "methods_and_checks": ["A threshold is the least energy that an electron has to bring for the parts at rest, with no barrier or resonance calculated, and a negative one means that the step gives out energy. Single points in PySCF, in a triple-zeta basis with diffuse functions (quadruple zeta for CCSD(T)), on ωB97X-D3(BJ) structures, with a shared spin–orbit shift and, unless the value is vertical, zero-point energy. A member may never have been made. Each ion has the lowest form that any start reached. Other isomers weren't searched for, and may lie lower. Thresholds of attachment aren't checked against measurements."], "members": [{"member": "e⁻ + SiMe3(O2CH) → SiMe2(O2CH) + CH3⁻ (X = Me)", "ωB97M-V": 3.91, "PBE0-D3(BJ)": 3.9, "r²SCAN-D4": 3.78, "B2GP-PLYP-D3(BJ)": 3.96, "CCSD(T)": 3.89}, {"member": "e⁻ + SiF3(O2CH) → SiF2(O2CH) + F⁻ (X = F)", "ωB97M-V": 3.45, "PBE0-D3(BJ)": 3.34, "r²SCAN-D4": 3.38, "B2GP-PLYP-D3(BJ)": 3.46, "CCSD(T)": 3.51}, {"member": "e⁻ + SiCl3(O2CH) → SiCl2(O2CH) + Cl⁻ (X = Cl)", "ωB97M-V": 1.25, "PBE0-D3(BJ)": 1.12, "r²SCAN-D4": 1.05, "B2GP-PLYP-D3(BJ)": 1.18, "CCSD(T)": 1.26}, {"member": "e⁻ + Si(OMe)3(O2CH) → Si(OMe)2(O2CH) + OCH3⁻ (X = OMe, methoxo)", "ωB97M-V": 3.52, "PBE0-D3(BJ)": 3.36, "r²SCAN-D4": 3.31, "B2GP-PLYP-D3(BJ)": 3.56}], "agreement": {"margin": 0.05, "all methods": {"on_each_member's_sign": {"agree": 4, "disagree": 0}, "on_each_pair's_order": {"agree": 5, "disagree": 1}}, "PBE0-D3(BJ) against ωB97M-V": {"on_each_member's_sign": {"agree": 4, "disagree": 0}, "on_each_pair's_order": {"agree": 5, "disagree": 0, "too_close_to_tell": 1}, "mean_difference": -0.103, "mean_absolute_difference_as_percent_of_the_mean_size": 3.4, "mean_absolute_difference_in_changes_between_members_as_percent_of_their_mean_size": 5.8}, "r²SCAN-D4 against ωB97M-V": {"on_each_member's_sign": {"agree": 4, "disagree": 0}, "on_each_pair's_order": {"agree": 5, "disagree": 1}, "mean_difference": -0.153, "mean_absolute_difference_as_percent_of_the_mean_size": 5.0, "mean_absolute_difference_in_changes_between_members_as_percent_of_their_mean_size": 6.1}, "B2GP-PLYP-D3(BJ) against ωB97M-V": {"on_each_member's_sign": {"agree": 4, "disagree": 0}, "on_each_pair's_order": {"agree": 6, "disagree": 0}, "mean_difference": 0.0075, "mean_absolute_difference_as_percent_of_the_mean_size": 1.4, "mean_absolute_difference_in_changes_between_members_as_percent_of_their_mean_size": 4.8}, "CCSD(T) against ωB97M-V": {"on_each_member's_sign": {"agree": 3, "disagree": 0}, "on_each_pair's_order": {"agree": 3, "disagree": 0}, "mean_difference": 0.0167, "mean_absolute_difference_as_percent_of_the_mean_size": 1.0, "mean_absolute_difference_in_changes_between_members_as_percent_of_their_mean_size": 3.0}}}, {"quantity": "the threshold at 0 K of dissociative ionisation, in eV", "methods_and_checks": ["A threshold is the least energy that an electron has to bring for the parts at rest, with no barrier or resonance calculated, and a negative one means that the step gives out energy. Single points in PySCF, in a triple-zeta basis with diffuse functions (quadruple zeta for CCSD(T)), on ωB97X-D3(BJ) structures, with a shared spin–orbit shift and, unless the value is vertical, zero-point energy. A member may never have been made. Each ion has the lowest form that any start reached. Other isomers weren't searched for, and may lie lower. The check that follows covers only the members that are marked as within it. On 16 measured thresholds of dissociative ionisation (of halomethanes, three hydrides and three carbonyls), ωB97M-V is off by a mean of 0.25 eV (2.1%), which passes the limit of 3% that was set beforehand, as do its trends."], "members": [{"member": "e⁻ + SiMe3(O2CH) → SiMe2(O2CH)⁺ + CH3 + 2 e⁻ (X = Me)", "ωB97M-V": 9.6, "PBE0-D3(BJ)": 9.57, "r²SCAN-D4": 9.46, "B2GP-PLYP-D3(BJ)": 9.61, "CCSD(T)": 9.68}, {"member": "e⁻ + SiF3(O2CH) → SiF2(O2CH)⁺ + F + 2 e⁻ (X = F)", "ωB97M-V": 13.94, "PBE0-D3(BJ)": 13.86, "r²SCAN-D4": 14.0, "B2GP-PLYP-D3(BJ)": 14.03, "CCSD(T)": 14.08}, {"member": "e⁻ + SiCl3(O2CH) → SiCl2(O2CH)⁺ (rearranged) + Cl + 2 e⁻ (X = Cl)", "note": "SiCl2(O2CH)⁺ has 1 new Si–O contact at a bonding distance (1.77 Å). So this value isn't comparable with an intact ion's.", "ωB97M-V": 11.39, "PBE0-D3(BJ)": 11.41, "r²SCAN-D4": 11.45, "B2GP-PLYP-D3(BJ)": 11.42, "CCSD(T)": 11.43}, {"member": "e⁻ + Si(OMe)3(O2CH) → Si(OMe)2(O2CH)⁺ + OCH3 + 2 e⁻ (X = OMe, methoxo)", "ωB97M-V": 10.9, "PBE0-D3(BJ)": 10.78, "r²SCAN-D4": 10.8, "B2GP-PLYP-D3(BJ)": 11.0}], "agreement": {"margin": 0.05, "all methods": {"on_each_member's_sign": {"agree": 4, "disagree": 0}, "on_each_pair's_order": {"agree": 6, "disagree": 0}}, "PBE0-D3(BJ) against ωB97M-V": {"on_each_member's_sign": {"agree": 4, "disagree": 0}, "on_each_pair's_order": {"agree": 6, "disagree": 0}, "mean_difference": -0.0525, "mean_absolute_difference_as_percent_of_the_mean_size": 0.5, "mean_absolute_difference_in_changes_between_members_as_percent_of_their_mean_size": 3.5}, "r²SCAN-D4 against ωB97M-V": {"on_each_member's_sign": {"agree": 4, "disagree": 0}, "on_each_pair's_order": {"agree": 6, "disagree": 0}, "mean_difference": -0.03, "mean_absolute_difference_as_percent_of_the_mean_size": 0.8, "mean_absolute_difference_in_changes_between_members_as_percent_of_their_mean_size": 5.6}, "B2GP-PLYP-D3(BJ) against ωB97M-V": {"on_each_member's_sign": {"agree": 4, "disagree": 0}, "on_each_pair's_order": {"agree": 6, "disagree": 0}, "mean_difference": 0.0575, "mean_absolute_difference_as_percent_of_the_mean_size": 0.5, "mean_absolute_difference_in_changes_between_members_as_percent_of_their_mean_size": 2.4}, "CCSD(T) against ωB97M-V": {"on_each_member's_sign": {"agree": 3, "disagree": 0}, "on_each_pair's_order": {"agree": 3, "disagree": 0}, "mean_difference": 0.0867, "mean_absolute_difference_as_percent_of_the_mean_size": 0.7, "mean_absolute_difference_in_changes_between_members_as_percent_of_their_mean_size": 2.3}}}, {"quantity": "the threshold at 0 K of dissociative attachment, with the electron on what remains, in eV", "methods_and_checks": ["A threshold is the least energy that an electron has to bring for the parts at rest, with no barrier or resonance calculated, and a negative one means that the step gives out energy. Single points in PySCF, in a triple-zeta basis with diffuse functions (quadruple zeta for CCSD(T)), on ωB97X-D3(BJ) structures, with a shared spin–orbit shift and, unless the value is vertical, zero-point energy. A member may never have been made. Each ion has the lowest form that any start reached. Other isomers weren't searched for, and may lie lower. Thresholds of attachment aren't checked against measurements."], "members": [{"member": "e⁻ + SiMe3(O2CH) → SiMe2(O2CH)⁻ (rearranged) + CH3 (X = Me)", "note": "SiMe2(O2CH)⁻ has 1 stretched or broken Si–O bond (3.92 Å). So this value isn't comparable with an intact ion's.", "ωB97M-V": 2.49, "PBE0-D3(BJ)": 2.45, "r²SCAN-D4": 2.35, "B2GP-PLYP-D3(BJ)": 2.48, "CCSD(T)": 2.45}, {"member": "e⁻ + SiF3(O2CH) → SiF2(O2CH)⁻ (rearranged) + F (X = F)", "note": "SiF2(O2CH)⁻ has 1 stretched or broken Si–O bond (3.89 Å). So this value isn't comparable with an intact ion's.", "ωB97M-V": 4.17, "PBE0-D3(BJ)": 4.13, "r²SCAN-D4": 4.37, "B2GP-PLYP-D3(BJ)": 4.32, "CCSD(T)": 4.38}, {"member": "e⁻ + SiCl3(O2CH) → SiCl2(O2CH)⁻ + Cl (X = Cl)", "ωB97M-V": 1.68, "PBE0-D3(BJ)": 1.72, "r²SCAN-D4": 1.83, "B2GP-PLYP-D3(BJ)": 1.73, "CCSD(T)": 1.75}, {"member": "e⁻ + Si(OMe)3(O2CH) → Si(OMe)2(O2CH)⁻ (rearranged) + OCH3 (X = OMe, methoxo)", "note": "Si(OMe)2(O2CH)⁻ has 1 stretched or broken Si–O bond (3.93 Å). So this value isn't comparable with an intact ion's.", "ωB97M-V": 3.17, "PBE0-D3(BJ)": 3.05, "r²SCAN-D4": 3.11, "B2GP-PLYP-D3(BJ)": 3.35}], "agreement": {"margin": 0.05, "all methods": {"on_each_member's_sign": {"agree": 4, "disagree": 0}, "on_each_pair's_order": {"agree": 6, "disagree": 0}}, "PBE0-D3(BJ) against ωB97M-V": {"on_each_member's_sign": {"agree": 4, "disagree": 0}, "on_each_pair's_order": {"agree": 6, "disagree": 0}, "mean_difference": -0.04, "mean_absolute_difference_as_percent_of_the_mean_size": 2.1, "mean_absolute_difference_in_changes_between_members_as_percent_of_their_mean_size": 5.9}, "r²SCAN-D4 against ωB97M-V": {"on_each_member's_sign": {"agree": 4, "disagree": 0}, "on_each_pair's_order": {"agree": 6, "disagree": 0}, "mean_difference": 0.0375, "mean_absolute_difference_as_percent_of_the_mean_size": 4.8, "mean_absolute_difference_in_changes_between_members_as_percent_of_their_mean_size": 15.1}, "B2GP-PLYP-D3(BJ) against ωB97M-V": {"on_each_member's_sign": {"agree": 4, "disagree": 0}, "on_each_pair's_order": {"agree": 6, "disagree": 0}, "mean_difference": 0.0925, "mean_absolute_difference_as_percent_of_the_mean_size": 3.4, "mean_absolute_difference_in_changes_between_members_as_percent_of_their_mean_size": 8.2}, "CCSD(T) against ωB97M-V": {"on_each_member's_sign": {"agree": 3, "disagree": 0}, "on_each_pair's_order": {"agree": 3, "disagree": 0}, "mean_difference": 0.08, "mean_absolute_difference_as_percent_of_the_mean_size": 3.8, "mean_absolute_difference_in_changes_between_members_as_percent_of_their_mean_size": 10.0}}}]}